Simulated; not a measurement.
{"formula": "HgCo(SeCN)4", "space_group": "I-4", "property": "orbital make-up of the electronic states", "method": {"name": "r²SCAN, with Löwdin's projections of the states", "program": "our DFT code", "known_error": "In our tests on 61 crystals, our DFT code and VASP agreed within 0.05 eV on a centre and 1 point on a share nine times in ten, but another choice of orbitals often changes a share by 10 to 60% of itself, and typically moves a centre by 0.1 eV, or by 0.3 for an early metal's d and 0.7 for a metal's p."}, "notes": ["Our DFT code projects the states on free atoms' orbitals, made orthogonal by Löwdin's method, and our own script averages over energy, so counts and shares are approximate.", "A shell's centre is the mean energy of the middle 80% of its filled states, over all its element's atoms, and its marks are the means around their 10% and 90% points. Its count includes its share of the bonds, so a formally empty shell has one too.", "What a shell has below the lowest energy that is counted, as in the 2s bands of N, O and F, is left out, so its count can be short.", "Energies are from the valence-band top, and states are counted down to −12 eV, or −17 for Hg 5d. A shell may have gaps between its marks, so its centre is a mean and needn't be a level. Weight in a distant band can pull a mark far out, and the centre too.", "The shares of the highest filled and the lowest empty state are means over any states that are degenerate with them. Those within 0.3 eV can differ, since a flatter band nearby can outweigh that state.", "The rest of the states lies in shells that aren't named, such as most elements' outer s, or in no orbital, as between the atoms. Most metals' empty p shells aren't projected on, so their neighbours' counts and shares take in part of that weight.", "These states are calculated without spin–orbit coupling, which would split Hg 5d and Se 4p.", "The remaining notes are on the crystal's structure and ground state.", "r²SCAN can choose the wrong magnetic order, or give one to a crystal that really has none."], "caution": "The crystal's structure or ground state is in some doubt; see the notes after the results.", "values": {"filled_shells": {"Hg 5d": {"electrons_per_atom": 10.0, "centre_eV": -6.13, "lower_mark_eV": -6.7, "upper_mark_eV": -4.9}, "Co 3d": {"electrons_per_atom": 7.2, "centre_eV": -2.42, "lower_mark_eV": -6.3, "upper_mark_eV": -0.3}, "C 2p": {"electrons_per_atom": 2.2, "centre_eV": -4.43, "lower_mark_eV": -5.7, "upper_mark_eV": -2.9}, "N 2p": {"electrons_per_atom": 3.8, "centre_eV": -4.57, "lower_mark_eV": -7.7, "upper_mark_eV": -1.0}, "Se 4p": {"electrons_per_atom": 4.2, "centre_eV": -2.18, "lower_mark_eV": -6.2, "upper_mark_eV": -0.4}}, "shares_within_0.3_eV_of_the_valence_band_top_percent": {"Se 4p": 46, "Co 3d": 37, "N 2p": 11, "C 2p": 3, "Hg 5d": 1, "the rest": 2}, "shares_within_0.3_eV_of_the_conduction_band_bottom_percent": {"Co 3d": 68, "C 2p": 10, "Se 4p": 6, "N 2p": 5, "the rest": 10}, "shares_of_the_highest_filled_state_percent": {"Se 4p": 47, "Co 3d": 36, "N 2p": 12, "C 2p": 3, "Hg 5d": 2, "the rest": 1}, "shares_of_the_lowest_empty_state_percent": {"Co 3d": 58, "C 2p": 13, "Se 4p": 8, "N 2p": 6, "the rest": 15}, "other_spins_edge_below_the_valence_band_top_eV": 0.22, "other_spins_edge_above_the_conduction_band_bottom_eV": 0.55, "top_and_bottom_have_opposite_spins": false}, "structure": {"cell": {"a": 11.268, "c": 4.876}, "sites": [["Hg", "2a", 0, 0, 0], ["Co", "2c", 0, 0.5, 0.25], ["C", "8g", 0.0693, 0.2851, 0.8924], ["N", "8g", 0.0419, 0.3668, 0.0243], ["Se", "8g", 0.1147, 0.1614, 0.6863]], "relaxed_in": "r²SCAN", "starting_structure": "a calculated one from the Materials Project"}, "ground_state": {"method": "r²SCAN", "program": "our DFT code", "energy_above_hull_meV_per_atom": 357, "magnetic_order": "ferromagnetic", "kind_of_order_is_decided_in_this_method": false}, "notes_on_the_results": {"notes": ["The remaining notes are on the crystal's structure and ground state.", "The magnetic order is undecided, since the lowest states are too close to rank with confidence.", "The gap depends on the order: in r²SCAN and on the same k-points, another state, with opposed spins and no net moment, has a gap that is 0.08 eV wider.", "Without a U, the gap in r²SCAN of a compound with moments on an open d shell can be several times too narrow."]}, "run_times": {"this_property": ["Our DFT code, r²SCAN single point with density of states (14 atoms, 6×6×6 k-mesh, 13×13×13 k-mesh for the density of states, spin-polarised): 3.3 min on 16 vCPUs (AMD EPYC)."]}}